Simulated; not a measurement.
{"formula": "HoIr2", "space_group": "Fd-3m", "property": "relaxed structure and ground state", "method": {"name": "r²SCANh", "program": "our DFT code", "in_general": "The crystal is relaxed with density functional theory in our DFT code, a plane-wave PAW code, using r²SCANh, a hybrid of r²SCAN with a tenth of exact exchange, with spin. DFT starts from a learned potential's guess (PET-MAD or PET-OMat) where that lies near the starting structure, and from the starting structure too where the guess goes far. A few collinear magnetic orders are tried wherever a moment survives, and the relaxation keeps the starting symmetry unless such an order lowers it. All this is at 0 K, for perfectly ordered crystals, without zero-point energy, spin–orbit coupling, a Hubbard U or long-range dispersion forces. Here r²SCAN relaxes each crystal first and searches its magnetic orders. r²SCANh then relaxes it again on a coarser k-mesh, and its energy is corrected to the usual mesh by the change that r²SCAN shows between the two. That leaves an error of about 2 meV per atom in an insulator, and up to 20 in a metal. Where both functionals give a crystal no moments and a gap of over 0.15 eV, and r²SCAN shows that the coarser mesh displaces its structure, that is corrected in the same way.", "caveats": ["Holding 4f in the core can leave false steps in formation energy against La and Lu, which keep it in the valence. We haven't measured them in r²SCANh. A frozen 4f shell overstates the lanthanides' contraction. In our r²SCAN tests against measured cells, insulators' volumes were typically 2% too large with Pr or Nd and 1 to 2% too small with Dy to Tm, against 0.5% too large with Y, La or Lu.", "Our PAW files hold the 4f electrons of Ho in the core, as those of a trivalent ion, so its 4f moments and levels are left out unless a method treats that shell by name."]}, "notes": ["Ho is calculated as trivalent, with its 4f electrons held in the core, so their moment and levels are left out. Its PAW file is pslibrary's, regenerated by Quantum ESPRESSO 7.5's atomic code with an added f projector that was set by agreement with VASP.", "Holding 4f in the core can leave false steps in formation energy against La and Lu, which keep it in the valence. We haven't measured them in r²SCANh. A frozen 4f shell overstates the lanthanides' contraction. In our r²SCAN tests against measured cells, insulators' volumes were typically 2% too large with Pr or Nd and 1 to 2% too small with Dy to Tm, against 0.5% too large with Y, La or Lu.", "r²SCANh began from r²SCAN's result, and ran on a coarser k-mesh. Its energy is corrected to the usual mesh by the change that r²SCAN shows between the two, which in a metal leaves it uncertain by 5 to 20 meV per atom."], "structure": {"origin_choice": 2, "cell": {"a": 7.489}, "sites": [["Ho", "8a", 0.125, 0.125, 0.125], ["Ir", "16d", 0.5, 0.5, 0.5]], "relaxed_in": "r²SCANh", "starting_structure": "a measured one from the Crystallography Open Database", "before_relaxation": {"space_group": "Fd-3m", "origin_choice": 2, "cell": {"a": 7.503}, "sites": [["Ho", "8a", 0.125, 0.125, 0.125], ["Ir", "16d", 0.5, 0.5, 0.5]]}}, "values": {"volume_Å3_per_atom": 17.5, "density_g_per_cm3": 17.37, "formation_energy_eV_per_atom": -0.944, "band_gap_eV": 0.0, "magnetic_order_without_4f_moments": "none"}, "measured": ["Measured at an unlisted temperature: a = 7.503 Å (Felcher and Koehler, Physical Review 131, 1518, 1963; COD 1523599). The relaxed volume is 0.6% smaller."], "notes_on_the_results": {"notes": ["Relaxed HoIr₂: space group Fd-3m, 6 atoms in the primitive cell, 17.50 Å³ per atom, 17.37 g/cm³", "Neighbours: Ho has 12 Ir at 3.10 Å and 4 Ho at 3.24 Å. Ir has 6 Ir at 2.65 Å and 6 Ho at 3.10 Å [icosahedron].", "Formation energy: −0.944 eV per atom, from hcp Ho (space group P6_3/mmc, with weak ferromagnetic 5d moments in r²SCANh) and fcc Ir (space group Fm-3m).", "Magnetism: no moments. Ho's 4f moment is left out, since its 4f electrons are held in the core. No lower state with moments came from a search in r²SCAN, or from a start with high spins in r²SCANh.", "r²SCAN had relaxed the crystal to 17.63 Å³ per atom.", "Band gap (r²SCANh): none, so it is a metal."]}, "run_times": {"this_calculation": ["Our DFT code, r²SCAN single point, 7 runs (6 atoms): from 7 s (7×7×7 k-mesh, light settings) to 14 s (1,024 k-points) on 4 vCPUs (Intel Xeon), summing to 69 s.", "Our DFT code, r²SCAN relaxation (6 atoms, 7×7×7 k-mesh, 5 steps): 13 s on 4 vCPUs (Intel Xeon).", "Our DFT code, r²SCANh single point, 3 runs (6 atoms, 5×5×5 k-mesh): from 35 s to 64 s (spin-polarised) on 16 vCPUs, summing to 2.6 min.", "Our DFT code, r²SCANh relaxation (6 atoms, 5×5×5 k-mesh, 4 steps): 48 s on 16 vCPUs (AMD EPYC).", "Together these used 61 vCPU-minutes."]}}